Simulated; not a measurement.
{"material": "amorphous Y₀.₈Hf₀.₂O₁.₁₆N₀.₂₉ on GaN", "family": "amorphous insulators on GaN and silicon carbide", "design": {"channel": "GaN", "host": "Y", "guest": "Hf", "share": 0.2, "nitrogen": 0.2}, "what": "one periodic stack of amorphous Y₀.₈Hf₀.₂O₁.₁₆N₀.₂₉ and GaN(0001), with two interfaces", "formula": "Ga120Hf9Y34H18N134O57", "method": "Quenched from the melt with the learned potential PET-MAD, and partly relaxed in r²SCAN with the channel's inner planes held. The barriers use this stack's line-up, HSE06 edges for the channel, and dielectric-dependent PBE0 edges for the vibrating glass. The channel is two mirrored halves, whose backs are capped with hydrogen and face each other across a gap.", "check_against_measurements": {"summary": "Barriers for holes were compared with 18 photoemission values from three groups, mostly of simple oxides on GaN. A change of insulator within one group's values was 0.63 eV off, against 1.03 eV for predicting no change, but among the metal oxides alone it was hardly better than predicting no change. Barriers for electrons failed the same check (1.6 eV off, no better than no change), and oxynitrides, the interface's own dipole and the other properties are unchecked.", "properties": {"barrier for holes": {"bar": "missed, with an error in a change of 0.63 eV, where 0.5 was allowed and predicting no change gives 1.03", "least_change_taken_as_resolved": "0.65 eV"}}, "failed": {"barrier for electrons": "an error in a change of 1.63 eV, against a bar of 0.50 and 1.60 for predicting no change"}}, "known_limit": "Against 12 measured cases on GaN and SiC, ten of this method's conduction edges were within about 0.8 eV, as often high as low. MgO's was about 3 eV too low, and that of an oxide of Al and Ti 1.5 eV too high. So a change in the barrier for electrons between insulators was no better than predicting none.", "caveats": ["By our own rule, a cell is partly crystallised if its cations' strongest Bragg peak is over half a perfect crystal's. Glassy ones have 0.15 to 0.4 of it, and some lie between.", "The hybrid's gaps of these glasses can miss those of real films by about 2 eV either way. Silica's is 9.9 eV against a measured 8.9 (Afanas'ev and Stesmans, 2000), and MgO's barriers on GaN are 2.3 eV for holes and 0.1 for electrons, against a measured 1.2 and 2.8 (Supardan and colleagues, 2019)."], "quench_ps": 13.8, "partly_crystallised": false, "strongest_bragg_peak_of_the_cations": 0.332, "barriers_ev": {"electrons": 1.894, "holes": -0.792}, "r2scan_gap_at_one_k_point_ev": 0.755, "largest_force_left_ev_angstrom": 0.107, "structure_from_learned_potential": {"lattice_angstrom": [[9.567, 5.524, 0.0], [-9.567, 5.524, 0.0], [0.0, 0.0, 47.62]], "sites_fractional": [["Ga", 0.0194, 0.506, 0.5958], ["Ga", 0.1736, 0.8413, 0.5902], ["Ga", 0.0023, 0.0016, 0.5823], ["Ga", 0.1687, 0.3358, 0.5877], ["Ga", 0.3348, 0.6711, 0.5788], ["Ga", 0.3378, 0.1676, 0.5883], ["Ga", 0.5027, 0.5017, 0.5926], ["Ga", 0.6779, 0.8332, 0.5901], ["Ga", 0.5024, 0.0005, 0.5896], ["Ga", 0.6727, 0.3368, 0.5823], ["Ga", 0.8385, 0.6634, 0.5911], ["Ga", 0.8387, 0.1724, 0.5915], ["N", 0.168, 0.6739, 0.5748], ["N", 0.3391, 0.0027, 0.5751], ["N", 0.1706, 0.1684, 0.5749], ["N", 0.3378, 0.5029, 0.5746], ["N", 0.5097, 0.8365, 0.5758], ["N", 0.5043, 0.3375, 0.5756], ["N", 0.6714, 0.6641, 0.5765], ["N", 0.8367, 0.0053, 0.5755], ["N", 0.6695, 0.1666, 0.576], ["N", 0.8458, 0.5006, 0.577], ["N", 0.0022, 0.8335, 0.5761], ["N", 0.0023, 0.3369, 0.5763], ["Ga", 0.1631, 0.6666, 0.5338], ["Ga", 0.3337, 0.9997, 0.5346], ["Ga", 0.1681, 0.1679, 0.5335], ["Ga", 0.3344, 0.4982, 0.5335], ["Ga", 0.5039, 0.8362, 0.5337], ["Ga", 0.4996, 0.3345, 0.5342], ["Ga", 0.667, 0.6656, 0.5356], ["Ga", 0.8325, 0.0011, 0.5341], ["Ga", 0.6674, 0.1655, 0.5343], ["Ga", 0.8374, 0.5021, 0.535], ["Ga", 0.9999, 0.8316, 0.5343], ["Ga", 0.9994, 0.3345, 0.5356], ["N", 0.0, 0.5, 0.5212], ["N", 0.1667, 0.8333, 0.5212], ["N", 0.0, 0.0, 0.5212], ["N", 0.1667, 0.3333, 0.5212], ["N", 0.3333, 0.6667, 0.5212], ["N", 0.3333, 0.1667, 0.5212], ["N", 0.5, 0.5, 0.5212], ["N", 0.6667, 0.8333, 0.5212], ["N", 0.5, 0.0, 0.5212], ["N", 0.6667, 0.3333, 0.5212], ["N", 0.8333, 0.6667, 0.5212], ["N", 0.8333, 0.1667, 0.5212], ["Ga", 0.0, 0.5, 0.4801], ["Ga", 0.1667, 0.8333, 0.4801], ["Ga", 0.0, 0.0, 0.4801], ["Ga", 0.1667, 0.3333, 0.4801], ["Ga", 0.3333, 0.6667, 0.4801], ["Ga", 0.3333, 0.1667, 0.4801], ["Ga", 0.5, 0.5, 0.4801], ["Ga", 0.6667, 0.8333, 0.4801], ["Ga", 0.5, 0.0, 0.4801], ["Ga", 0.6667, 0.3333, 0.4801], ["Ga", 0.8333, 0.6667, 0.4801], ["Ga", 0.8333, 0.1667, 0.4801], ["N", 0.1667, 0.6667, 0.4667], ["N", 0.3333, 1.0, 0.4667], ["N", 0.1667, 0.1667, 0.4667], ["N", 0.3333, 0.5, 0.4667], ["N", 0.5, 0.8333, 0.4667], ["N", 0.5, 0.3333, 0.4667], ["N", 0.6667, 0.6667, 0.4667], ["N", 0.8333, 1.0, 0.4667], ["N", 0.6667, 0.1667, 0.4667], ["N", 0.8333, 0.5, 0.4667], ["N", 0.0, 0.8333, 0.4667], ["N", 1.0, 0.3333, 0.4667], ["Ga", 0.1667, 0.6667, 0.4256], ["Ga", 0.3333, 1.0, 0.4256], ["Ga", 0.1667, 0.1667, 0.4256], ["Ga", 0.3333, 0.5, 0.4256], ["Ga", 0.5, 0.8333, 0.4256], ["Ga", 0.5, 0.3333, 0.4256], ["Ga", 0.6667, 0.6667, 0.4256], ["Ga", 0.8333, 1.0, 0.4256], ["Ga", 0.6667, 0.1667, 0.4256], ["Ga", 0.8333, 0.5, 0.4256], ["Ga", 0.0, 0.8333, 0.4256], ["Ga", 1.0, 0.3333, 0.4256], ["N", 0.0, 0.5, 0.4121], ["N", 0.1667, 0.8333, 0.4121], ["N", 0.0, 0.0, 0.4121], ["N", 0.1667, 0.3333, 0.4121], ["N", 0.3333, 0.6667, 0.4121], ["N", 0.3333, 0.1667, 0.4121], ["N", 0.5, 0.5, 0.4121], ["N", 0.6667, 0.8333, 0.4121], ["N", 0.5, 0.0, 0.4121], ["N", 0.6667, 0.3333, 0.4121], ["N", 0.8333, 0.6667, 0.4121], ["N", 0.8333, 0.1667, 0.4121], ["Ga", 0.0, 0.5, 0.371], ["Ga", 0.1667, 0.8333, 0.371], ["Ga", 0.0, 0.0, 0.371], ["Ga", 0.1667, 0.3333, 0.371], ["Ga", 0.3333, 0.6667, 0.371], ["Ga", 0.3333, 0.1667, 0.371], ["Ga", 0.5, 0.5, 0.371], ["Ga", 0.6667, 0.8333, 0.371], ["Ga", 0.5, 0.0, 0.371], ["Ga", 0.6667, 0.3333, 0.371], ["Ga", 0.8333, 0.6667, 0.371], ["Ga", 0.8333, 0.1667, 0.371], ["N", 0.1667, 0.6667, 0.3576], ["N", 0.3333, 1.0, 0.3576], ["N", 0.1667, 0.1667, 0.3576], ["N", 0.3333, 0.5, 0.3576], ["N", 0.5, 0.8333, 0.3576], ["N", 0.5, 0.3333, 0.3576], ["N", 0.6667, 0.6667, 0.3576], ["N", 0.8333, 1.0, 0.3576], ["N", 0.6667, 0.1667, 0.3576], ["N", 0.8333, 0.5, 0.3576], ["N", 0.0, 0.8333, 0.3576], ["N", 1.0, 0.3333, 0.3576], ["H", 0.3333, 1.0, 0.3362], ["H", 0.1667, 0.1667, 0.3362], ["H", 0.3333, 0.5, 0.3362], ["H", 0.5, 0.8333, 0.3362], ["H", 0.6667, 0.6667, 0.3362], ["H", 0.6667, 0.1667, 0.3362], ["H", 0.8333, 0.5, 0.3362], ["H", 0.0, 0.8333, 0.3362], ["H", 1.0, 0.3333, 0.3362], ["Ga", 0.0007, 0.496, 0.9982], ["Ga", 0.1571, 0.8314, 0.999], ["Ga", 0.9978, 0.0014, 0.007], ["Ga", 0.1614, 0.3357, 0.9971], ["Ga", 0.3366, 0.6782, 0.9994], ["Ga", 0.3295, 0.1617, 0.9934], ["Ga", 0.4877, 0.4971, 0.9971], ["Ga", 0.6638, 0.8258, 0.0029], ["Ga", 0.4926, 0.0005, 0.9989], ["Ga", 0.6636, 0.3354, 0.009], ["Ga", 0.8205, 0.66, 0.0013], ["Ga", 0.8245, 0.1653, 0.999], ["N", 0.162, 0.6673, 0.0126], ["N", 0.3249, 0.9983, 0.012], ["N", 0.1684, 0.1687, 0.0117], ["N", 0.3256, 0.5032, 0.0128], ["N", 0.5027, 0.8408, 0.014], ["N", 0.4917, 0.3293, 0.0121], ["N", 0.6554, 0.6558, 0.0152], ["N", 0.8301, 0.0012, 0.0138], ["N", 0.6599, 0.1651, 0.0142], ["N", 0.8359, 0.4995, 0.0141], ["N", 0.9901, 0.8294, 0.0138], ["N", 0.993, 0.3284, 0.0129], ["Ga", 0.1665, 0.6666, 0.0538], ["Ga", 0.3323, 0.0005, 0.0534], ["Ga", 0.1699, 0.1697, 0.0541], ["Ga", 0.3325, 0.501, 0.0536], ["Ga", 0.4993, 0.8339, 0.0547], ["Ga", 0.4959, 0.333, 0.0544], ["Ga", 0.6645, 0.6642, 0.0552], ["Ga", 0.8318, 0.0005, 0.0555], ["Ga", 0.6658, 0.1641, 0.0555], ["Ga", 0.8365, 0.5017, 0.0556], ["Ga", 0.9995, 0.8317, 0.0553], ["Ga", 0.9999, 0.3331, 0.0538], ["N", 0.0, 0.5, 0.068], ["N", 0.1667, 0.8333, 0.068], ["N", 0.0, 0.0, 0.068], ["N", 0.1667, 0.3333, 0.068], ["N", 0.3333, 0.6667, 0.068], ["N", 0.3333, 0.1667, 0.068], ["N", 0.5, 0.5, 0.068], ["N", 0.6667, 0.8333, 0.068], ["N", 0.5, 0.0, 0.068], ["N", 0.6667, 0.3333, 0.068], ["N", 0.8333, 0.6667, 0.068], ["N", 0.8333, 0.1667, 0.068], ["Ga", 0.0, 0.5, 0.1091], ["Ga", 0.1667, 0.8333, 0.1091], ["Ga", 0.0, 0.0, 0.1091], ["Ga", 0.1667, 0.3333, 0.1091], ["Ga", 0.3333, 0.6667, 0.1091], ["Ga", 0.3333, 0.1667, 0.1091], ["Ga", 0.5, 0.5, 0.1091], ["Ga", 0.6667, 0.8333, 0.1091], ["Ga", 0.5, 0.0, 0.1091], ["Ga", 0.6667, 0.3333, 0.1091], ["Ga", 0.8333, 0.6667, 0.1091], ["Ga", 0.8333, 0.1667, 0.1091], ["N", 0.1667, 0.6667, 0.1225], ["N", 0.3333, 1.0, 0.1225], ["N", 0.1667, 0.1667, 0.1225], ["N", 0.3333, 0.5, 0.1225], ["N", 0.5, 0.8333, 0.1225], ["N", 0.5, 0.3333, 0.1225], ["N", 0.6667, 0.6667, 0.1225], ["N", 0.8333, 1.0, 0.1225], ["N", 0.6667, 0.1667, 0.1225], ["N", 0.8333, 0.5, 0.1225], ["N", 0.0, 0.8333, 0.1225], ["N", 1.0, 0.3333, 0.1225], ["Ga", 0.1667, 0.6667, 0.1636], ["Ga", 0.3333, 1.0, 0.1636], ["Ga", 0.1667, 0.1667, 0.1636], ["Ga", 0.3333, 0.5, 0.1636], ["Ga", 0.5, 0.8333, 0.1636], ["Ga", 0.5, 0.3333, 0.1636], ["Ga", 0.6667, 0.6667, 0.1636], ["Ga", 0.8333, 1.0, 0.1636], ["Ga", 0.6667, 0.1667, 0.1636], ["Ga", 0.8333, 0.5, 0.1636], ["Ga", 0.0, 0.8333, 0.1636], ["Ga", 1.0, 0.3333, 0.1636], ["N", 0.0, 0.5, 0.1771], ["N", 0.1667, 0.8333, 0.1771], ["N", 0.0, 0.0, 0.1771], ["N", 0.1667, 0.3333, 0.1771], ["N", 0.3333, 0.6667, 0.1771], ["N", 0.3333, 0.1667, 0.1771], ["N", 0.5, 0.5, 0.1771], ["N", 0.6667, 0.8333, 0.1771], ["N", 0.5, 0.0, 0.1771], ["N", 0.6667, 0.3333, 0.1771], ["N", 0.8333, 0.6667, 0.1771], ["N", 0.8333, 0.1667, 0.1771], ["Ga", 0.0, 0.5, 0.2182], ["Ga", 0.1667, 0.8333, 0.2182], ["Ga", 0.0, 0.0, 0.2182], ["Ga", 0.1667, 0.3333, 0.2182], ["Ga", 0.3333, 0.6667, 0.2182], ["Ga", 0.3333, 0.1667, 0.2182], ["Ga", 0.5, 0.5, 0.2182], ["Ga", 0.6667, 0.8333, 0.2182], ["Ga", 0.5, 0.0, 0.2182], ["Ga", 0.6667, 0.3333, 0.2182], ["Ga", 0.8333, 0.6667, 0.2182], ["Ga", 0.8333, 0.1667, 0.2182], ["N", 0.1667, 0.6667, 0.2316], ["N", 0.3333, 1.0, 0.2316], ["N", 0.1667, 0.1667, 0.2316], ["N", 0.3333, 0.5, 0.2316], ["N", 0.5, 0.8333, 0.2316], ["N", 0.5, 0.3333, 0.2316], ["N", 0.6667, 0.6667, 0.2316], ["N", 0.8333, 1.0, 0.2316], ["N", 0.6667, 0.1667, 0.2316], ["N", 0.8333, 0.5, 0.2316], ["N", 0.0, 0.8333, 0.2316], ["N", 1.0, 0.3333, 0.2316], ["H", 0.3333, 1.0, 0.253], ["H", 0.1667, 0.1667, 0.253], ["H", 0.3333, 0.5, 0.253], ["H", 0.5, 0.8333, 0.253], ["H", 0.6667, 0.6667, 0.253], ["H", 0.6667, 0.1667, 0.253], ["H", 0.8333, 0.5, 0.253], ["H", 0.0, 0.8333, 0.253], ["H", 1.0, 0.3333, 0.253], ["O", 0.1877, 0.349, 0.6254], ["N", 0.8478, 0.8601, 0.7341], ["O", 0.5016, 0.9883, 0.6279], ["O", 0.8362, 0.0879, 0.6852], ["O", 0.8585, 0.525, 0.8532], ["N", 0.8784, 0.6912, 0.899], ["Y", 0.0123, 0.3052, 0.6587], ["Y", 0.6402, 0.631, 0.9367], ["N", 0.4786, 0.4995, 0.6313], ["Y", 0.6594, 0.9758, 0.655], ["O", 0.5017, 0.3026, 0.7874], ["N", 0.3385, 0.16, 0.9526], ["Y", 0.6141, 0.9207, 0.9412], ["O", 0.0972, 0.515, 0.8558], ["N", 0.4557, 0.4739, 0.9586], ["N", 0.8828, 0.9769, 0.7892], ["O", 0.3263, 0.4658, 0.8498], ["Y", 0.9663, 0.6457, 0.9385], ["O", 0.7521, 0.0965, 0.7518], ["Y", 0.349, 0.0695, 0.7804], ["Y", 0.945, 0.2014, 0.9301], ["O", 0.1597, 0.6912, 0.9121], ["O", 0.7845, 0.6259, 0.7879], ["Hf", 0.2933, 0.3136, 0.9366], ["Y", 0.752, 0.0227, 0.8725], ["Y", 0.5006, 0.9248, 0.8164], ["O", 0.6759, 0.8049, 0.9655], ["Y", 0.6834, 0.6598, 0.653], ["N", 0.9509, 0.3982, 0.6965], ["N", 0.6195, 0.6189, 0.8539], ["Hf", 0.4831, 0.2977, 0.7173], ["O", 0.1195, 0.1731, 0.9085], ["O", 0.4046, 0.4117, 0.7324], ["Y", 0.065, 0.0558, 0.8254], ["O", 0.4885, 0.0838, 0.9051], ["O", 0.0205, 0.2463, 0.8294], ["O", 0.1826, 0.864, 0.6281], ["O", 0.8325, 0.1708, 0.6296], ["O", 0.594, 0.7911, 0.7912], ["Y", 0.9749, 0.0044, 0.6943], ["Y", 0.9724, 0.9352, 0.8982], ["Hf", 0.7147, 0.9, 0.7572], ["O", 0.6777, 0.3561, 0.7292], ["O", 0.0125, 0.4961, 0.9589], ["O", 0.5372, 0.7968, 0.7323], ["Y", 0.0596, 0.7084, 0.8699], ["O", 0.9048, 0.246, 0.8852], ["Hf", 0.7017, 0.5161, 0.8751], ["O", 0.1313, 0.8803, 0.7634], ["N", 0.2213, 0.6913, 0.7987], ["O", 0.5547, 0.3297, 0.8552], ["O", 0.6245, 0.5621, 0.6964], ["O", 0.1849, 0.9369, 0.889], ["Y", 0.3648, 0.0229, 0.6561], ["Y", 0.383, 0.1103, 0.8661], ["O", 0.7814, 0.1436, 0.9613], ["Y", 0.7696, 0.765, 0.8183], ["Y", 0.0304, 0.7011, 0.7908], ["O", 0.005, 0.8182, 0.8268], ["Y", 0.3947, 0.9089, 0.7205], ["O", 0.3816, 0.027, 0.8253], ["Y", 0.0486, 0.7003, 0.6564], ["O", 0.5337, 0.7378, 0.9109], ["N", 0.089, 0.5382, 0.6329], ["O", 0.4947, 0.022, 0.9602], ["O", 0.7067, 0.0979, 0.8318], ["Hf", 0.2536, 0.5815, 0.828], ["O", 0.5533, 0.0501, 0.6887], ["Y", 0.1426, 0.3085, 0.8714], ["O", 0.5139, 0.7385, 0.6682], ["Y", 0.8923, 0.1972, 0.79], ["O", 0.2814, 0.4543, 0.6761], ["N", 0.1457, 0.3275, 0.9579], ["O", 0.3361, 0.1697, 0.6262], ["Y", 0.8214, 0.6573, 0.7202], ["N", 0.8109, 0.9867, 0.9148], ["O", 0.2621, 0.6255, 0.7281], ["Hf", 0.4624, 0.6308, 0.8748], ["O", 0.9453, 0.5794, 0.7474], ["O", 0.9156, 0.772, 0.682], ["O", 0.0407, 0.3466, 0.7569], ["O", 0.1211, 0.8321, 0.9608], ["O", 0.3024, 0.4621, 0.9044], ["Y", 0.4493, 0.6035, 0.706], ["O", 0.1168, 0.1654, 0.6655], ["Y", 0.2916, 0.924, 0.9304], ["Y", 0.2278, 0.5635, 0.9367], ["O", 0.3953, 0.1083, 0.7331], ["O", 0.8537, 0.3697, 0.7998], ["O", 0.0999, 0.1294, 0.7298], ["O", 0.7162, 0.8464, 0.6276], ["O", 0.2508, 0.1969, 0.8508], ["Y", 0.2283, 0.3219, 0.7609], ["O", 0.7943, 0.6194, 0.964], ["O", 0.326, 0.4948, 0.7939], ["O", 0.4383, 0.9251, 0.7696], ["O", 0.2446, 0.8447, 0.6845], ["N", 0.419, 0.7497, 0.8489], ["Y", 0.3777, 0.6918, 0.7693], ["O", 0.612, 0.4266, 0.9128], ["N", 0.1895, 0.1429, 0.7863], ["O", 0.4197, 0.24, 0.6784], ["O", 0.3586, 0.7351, 0.9618], ["Hf", 0.0307, 0.987, 0.7602], ["Y", 0.3286, 0.5907, 0.642], ["Y", 0.7183, 0.4147, 0.7759], ["O", 0.8867, 0.9525, 0.8572], ["Y", 0.43, 0.3764, 0.8248], ["O", 0.8483, 0.6465, 0.6289], ["Y", 0.8781, 0.3445, 0.8451], ["Hf", 0.053, 0.4946, 0.7312], ["Y", 0.7558, 0.2011, 0.7121], ["Y", 0.5571, 0.2353, 0.938], ["Hf", 0.3125, 0.3037, 0.6522]]}, "structure_after_r2scan": {"lattice_angstrom": [[9.567, 5.524, 0.0], [-9.567, 5.524, 0.0], [0.0, 0.0, 47.62]], "sites_fractional": [["Ga", 0.0215, 0.5067, 0.5962], ["Ga", 0.1742, 0.8416, 0.5909], ["Ga", 0.0025, 0.0014, 0.5832], ["Ga", 0.1692, 0.3355, 0.5885], ["Ga", 0.3335, 0.6702, 0.58], ["Ga", 0.3384, 0.167, 0.5888], ["Ga", 0.5032, 0.5013, 0.5931], ["Ga", 0.6786, 0.8327, 0.5905], ["Ga", 0.503, 0.0001, 0.5903], ["Ga", 0.6731, 0.3366, 0.583], ["Ga", 0.8391, 0.663, 0.5913], ["Ga", 0.8394, 0.1725, 0.5919], ["N", 0.1686, 0.6752, 0.5747], ["N", 0.34, 0.0026, 0.5753], ["N", 0.1712, 0.1682, 0.5752], ["N", 0.3377, 0.5029, 0.575], ["N", 0.5092, 0.8351, 0.5762], ["N", 0.5045, 0.3367, 0.5757], ["N", 0.6722, 0.6641, 0.5765], ["N", 0.8372, 0.0051, 0.5756], ["N", 0.67, 0.1664, 0.5762], ["N", 0.8456, 0.5, 0.5769], ["N", 0.0031, 0.834, 0.5762], ["N", 0.0033, 0.3365, 0.5765], ["Ga", 0.1634, 0.667, 0.5342], ["Ga", 0.3338, 0.9997, 0.535], ["Ga", 0.168, 0.1679, 0.5341], ["Ga", 0.3344, 0.4985, 0.5341], ["Ga", 0.5036, 0.8359, 0.5344], ["Ga", 0.4997, 0.3344, 0.5346], ["Ga", 0.6671, 0.6656, 0.5359], ["Ga", 0.8327, 0.0012, 0.5346], ["Ga", 0.6673, 0.1655, 0.5347], ["Ga", 0.8374, 0.502, 0.5354], ["Ga", 0.0, 0.8317, 0.5348], ["Ga", 0.9997, 0.3346, 0.5359], ["N", 0.0, 0.5, 0.5212], ["N", 0.1667, 0.8333, 0.5212], ["N", 0.0, 0.0, 0.5212], ["N", 0.1667, 0.3333, 0.5212], ["N", 0.3333, 0.6667, 0.5212], ["N", 0.3333, 0.1667, 0.5212], ["N", 0.5, 0.5, 0.5212], ["N", 0.6667, 0.8333, 0.5212], ["N", 0.5, 0.0, 0.5212], ["N", 0.6667, 0.3333, 0.5212], ["N", 0.8333, 0.6667, 0.5212], ["N", 0.8333, 0.1667, 0.5212], ["Ga", 0.0, 0.5, 0.4801], ["Ga", 0.1667, 0.8333, 0.4801], ["Ga", 0.0, 0.0, 0.4801], ["Ga", 0.1667, 0.3333, 0.4801], ["Ga", 0.3333, 0.6667, 0.4801], ["Ga", 0.3333, 0.1667, 0.4801], ["Ga", 0.5, 0.5, 0.4801], ["Ga", 0.6667, 0.8333, 0.4801], ["Ga", 0.5, 0.0, 0.4801], ["Ga", 0.6667, 0.3333, 0.4801], ["Ga", 0.8333, 0.6667, 0.4801], ["Ga", 0.8333, 0.1667, 0.4801], ["N", 0.1667, 0.6667, 0.4667], ["N", 0.3333, 1.0, 0.4667], ["N", 0.1667, 0.1667, 0.4667], ["N", 0.3333, 0.5, 0.4667], ["N", 0.5, 0.8333, 0.4667], ["N", 0.5, 0.3333, 0.4667], ["N", 0.6667, 0.6667, 0.4667], ["N", 0.8333, 1.0, 0.4667], ["N", 0.6667, 0.1667, 0.4667], ["N", 0.8333, 0.5, 0.4667], ["N", 0.0, 0.8333, 0.4667], ["N", 1.0, 0.3333, 0.4667], ["Ga", 0.1667, 0.6667, 0.4256], ["Ga", 0.3333, 1.0, 0.4256], ["Ga", 0.1667, 0.1667, 0.4256], ["Ga", 0.3333, 0.5, 0.4256], ["Ga", 0.5, 0.8333, 0.4256], ["Ga", 0.5, 0.3333, 0.4256], ["Ga", 0.6667, 0.6667, 0.4256], ["Ga", 0.8333, 1.0, 0.4256], ["Ga", 0.6667, 0.1667, 0.4256], ["Ga", 0.8333, 0.5, 0.4256], ["Ga", 0.0, 0.8333, 0.4256], ["Ga", 1.0, 0.3333, 0.4256], ["N", 0.0, 0.5, 0.4121], ["N", 0.1667, 0.8333, 0.4121], ["N", 0.0, 0.0, 0.4121], ["N", 0.1667, 0.3333, 0.4121], ["N", 0.3333, 0.6667, 0.4121], ["N", 0.3333, 0.1667, 0.4121], ["N", 0.5, 0.5, 0.4121], ["N", 0.6667, 0.8333, 0.4121], ["N", 0.5, 0.0, 0.4121], ["N", 0.6667, 0.3333, 0.4121], ["N", 0.8333, 0.6667, 0.4121], ["N", 0.8333, 0.1667, 0.4121], ["Ga", 0.0, 0.5, 0.371], ["Ga", 0.1667, 0.8333, 0.371], ["Ga", 0.0, 0.0, 0.371], ["Ga", 0.1667, 0.3333, 0.371], ["Ga", 0.3333, 0.6667, 0.371], ["Ga", 0.3333, 0.1667, 0.371], ["Ga", 0.5, 0.5, 0.371], ["Ga", 0.6667, 0.8333, 0.371], ["Ga", 0.5, 0.0, 0.371], ["Ga", 0.6667, 0.3333, 0.371], ["Ga", 0.8333, 0.6667, 0.371], ["Ga", 0.8333, 0.1667, 0.371], ["N", 0.1667, 0.6667, 0.3576], ["N", 0.3333, 1.0, 0.3576], ["N", 0.1667, 0.1667, 0.3576], ["N", 0.3333, 0.5, 0.3576], ["N", 0.5, 0.8333, 0.3576], ["N", 0.5, 0.3333, 0.3576], ["N", 0.6667, 0.6667, 0.3576], ["N", 0.8333, 1.0, 0.3576], ["N", 0.6667, 0.1667, 0.3576], ["N", 0.8333, 0.5, 0.3576], ["N", 0.0, 0.8333, 0.3576], ["N", 1.0, 0.3333, 0.3576], ["H", 0.3333, 1.0, 0.3362], ["H", 0.1667, 0.1667, 0.3362], ["H", 0.3333, 0.5, 0.3362], ["H", 0.5, 0.8333, 0.3362], ["H", 0.6667, 0.6667, 0.3362], ["H", 0.6667, 0.1667, 0.3362], ["H", 0.8333, 0.5, 0.3362], ["H", 0.0, 0.8333, 0.3362], ["H", 1.0, 0.3333, 0.3362], ["Ga", 0.0015, 0.495, 0.9984], ["Ga", 0.1569, 0.8297, 0.9988], ["Ga", 0.9979, 0.0004, 0.0064], ["Ga", 0.1606, 0.3331, 0.9972], ["Ga", 0.3354, 0.6763, 0.9994], ["Ga", 0.3305, 0.1602, 0.9935], ["Ga", 0.4859, 0.4953, 0.9967], ["Ga", 0.6638, 0.8246, 0.0024], ["Ga", 0.4922, 0.9978, 0.9989], ["Ga", 0.6642, 0.3352, 0.0088], ["Ga", 0.8208, 0.6591, 0.0013], ["Ga", 0.8243, 0.1653, 0.9983], ["N", 0.1621, 0.6666, 0.0129], ["N", 0.3249, 0.9963, 0.0122], ["N", 0.1687, 0.1669, 0.012], ["N", 0.3245, 0.502, 0.0129], ["N", 0.5025, 0.8387, 0.0141], ["N", 0.4924, 0.3289, 0.0124], ["N", 0.6555, 0.6551, 0.0151], ["N", 0.8302, 0.0007, 0.0135], ["N", 0.6595, 0.1642, 0.0141], ["N", 0.8365, 0.4988, 0.0143], ["N", 0.9902, 0.8288, 0.0138], ["N", 0.9924, 0.327, 0.0131], ["Ga", 0.1665, 0.6667, 0.0537], ["Ga", 0.3322, 0.0003, 0.0532], ["Ga", 0.1697, 0.1694, 0.0538], ["Ga", 0.3322, 0.5008, 0.0534], ["Ga", 0.4994, 0.8338, 0.0545], ["Ga", 0.4957, 0.333, 0.0541], ["Ga", 0.6643, 0.6641, 0.0549], ["Ga", 0.8319, 0.0005, 0.0549], ["Ga", 0.6657, 0.164, 0.0551], ["Ga", 0.8366, 0.5016, 0.0553], ["Ga", 0.9995, 0.8317, 0.055], ["Ga", 0.9998, 0.3329, 0.0536], ["N", 0.0, 0.5, 0.068], ["N", 0.1667, 0.8333, 0.068], ["N", 0.0, 0.0, 0.068], ["N", 0.1667, 0.3333, 0.068], ["N", 0.3333, 0.6667, 0.068], ["N", 0.3333, 0.1667, 0.068], ["N", 0.5, 0.5, 0.068], ["N", 0.6667, 0.8333, 0.068], ["N", 0.5, 0.0, 0.068], ["N", 0.6667, 0.3333, 0.068], ["N", 0.8333, 0.6667, 0.068], ["N", 0.8333, 0.1667, 0.068], ["Ga", 0.0, 0.5, 0.1091], ["Ga", 0.1667, 0.8333, 0.1091], ["Ga", 0.0, 0.0, 0.1091], ["Ga", 0.1667, 0.3333, 0.1091], ["Ga", 0.3333, 0.6667, 0.1091], ["Ga", 0.3333, 0.1667, 0.1091], ["Ga", 0.5, 0.5, 0.1091], ["Ga", 0.6667, 0.8333, 0.1091], ["Ga", 0.5, 0.0, 0.1091], ["Ga", 0.6667, 0.3333, 0.1091], ["Ga", 0.8333, 0.6667, 0.1091], ["Ga", 0.8333, 0.1667, 0.1091], ["N", 0.1667, 0.6667, 0.1225], ["N", 0.3333, 1.0, 0.1225], ["N", 0.1667, 0.1667, 0.1225], ["N", 0.3333, 0.5, 0.1225], ["N", 0.5, 0.8333, 0.1225], ["N", 0.5, 0.3333, 0.1225], ["N", 0.6667, 0.6667, 0.1225], ["N", 0.8333, 1.0, 0.1225], ["N", 0.6667, 0.1667, 0.1225], ["N", 0.8333, 0.5, 0.1225], ["N", 0.0, 0.8333, 0.1225], ["N", 1.0, 0.3333, 0.1225], ["Ga", 0.1667, 0.6667, 0.1636], ["Ga", 0.3333, 1.0, 0.1636], ["Ga", 0.1667, 0.1667, 0.1636], ["Ga", 0.3333, 0.5, 0.1636], ["Ga", 0.5, 0.8333, 0.1636], ["Ga", 0.5, 0.3333, 0.1636], ["Ga", 0.6667, 0.6667, 0.1636], ["Ga", 0.8333, 1.0, 0.1636], ["Ga", 0.6667, 0.1667, 0.1636], ["Ga", 0.8333, 0.5, 0.1636], ["Ga", 0.0, 0.8333, 0.1636], ["Ga", 1.0, 0.3333, 0.1636], ["N", 0.0, 0.5, 0.1771], ["N", 0.1667, 0.8333, 0.1771], ["N", 0.0, 0.0, 0.1771], ["N", 0.1667, 0.3333, 0.1771], ["N", 0.3333, 0.6667, 0.1771], ["N", 0.3333, 0.1667, 0.1771], ["N", 0.5, 0.5, 0.1771], ["N", 0.6667, 0.8333, 0.1771], ["N", 0.5, 0.0, 0.1771], ["N", 0.6667, 0.3333, 0.1771], ["N", 0.8333, 0.6667, 0.1771], ["N", 0.8333, 0.1667, 0.1771], ["Ga", 0.0, 0.5, 0.2182], ["Ga", 0.1667, 0.8333, 0.2182], ["Ga", 0.0, 0.0, 0.2182], ["Ga", 0.1667, 0.3333, 0.2182], ["Ga", 0.3333, 0.6667, 0.2182], ["Ga", 0.3333, 0.1667, 0.2182], ["Ga", 0.5, 0.5, 0.2182], ["Ga", 0.6667, 0.8333, 0.2182], ["Ga", 0.5, 0.0, 0.2182], ["Ga", 0.6667, 0.3333, 0.2182], ["Ga", 0.8333, 0.6667, 0.2182], ["Ga", 0.8333, 0.1667, 0.2182], ["N", 0.1667, 0.6667, 0.2316], ["N", 0.3333, 1.0, 0.2316], ["N", 0.1667, 0.1667, 0.2316], ["N", 0.3333, 0.5, 0.2316], ["N", 0.5, 0.8333, 0.2316], ["N", 0.5, 0.3333, 0.2316], ["N", 0.6667, 0.6667, 0.2316], ["N", 0.8333, 1.0, 0.2316], ["N", 0.6667, 0.1667, 0.2316], ["N", 0.8333, 0.5, 0.2316], ["N", 0.0, 0.8333, 0.2316], ["N", 1.0, 0.3333, 0.2316], ["H", 0.3333, 1.0, 0.253], ["H", 0.1667, 0.1667, 0.253], ["H", 0.3333, 0.5, 0.253], ["H", 0.5, 0.8333, 0.253], ["H", 0.6667, 0.6667, 0.253], ["H", 0.6667, 0.1667, 0.253], ["H", 0.8333, 0.5, 0.253], ["H", 0.0, 0.8333, 0.253], ["H", 1.0, 0.3333, 0.253], ["O", 0.1886, 0.3462, 0.6259], ["N", 0.8535, 0.8542, 0.7344], ["O", 0.5025, 0.9861, 0.6282], ["O", 0.8387, 0.0868, 0.6851], ["O", 0.8577, 0.5207, 0.8541], ["N", 0.8782, 0.6883, 0.8995], ["Y", 0.0125, 0.2988, 0.6599], ["Y", 0.6395, 0.6264, 0.9367], ["N", 0.4809, 0.4989, 0.6316], ["Y", 0.6603, 0.9737, 0.6557], ["O", 0.5084, 0.3028, 0.7883], ["N", 0.3422, 0.1583, 0.9532], ["Y", 0.6128, 0.9162, 0.9401], ["O", 0.0988, 0.5152, 0.8556], ["N", 0.4512, 0.4739, 0.9586], ["N", 0.8874, 0.9723, 0.7894], ["O", 0.3275, 0.462, 0.8504], ["Y", 0.965, 0.6394, 0.9383], ["O", 0.7557, 0.0911, 0.7518], ["Y", 0.3566, 0.072, 0.7806], ["Y", 0.9432, 0.1976, 0.9294], ["O", 0.159, 0.686, 0.9127], ["O", 0.7904, 0.6241, 0.7893], ["Hf", 0.2917, 0.3072, 0.9368], ["Y", 0.7554, 0.0224, 0.8715], ["Y", 0.5015, 0.9204, 0.8162], ["O", 0.6762, 0.8036, 0.9653], ["Y", 0.6864, 0.6589, 0.6539], ["N", 0.956, 0.3943, 0.6972], ["N", 0.6226, 0.6175, 0.8555], ["Hf", 0.49, 0.3013, 0.7175], ["O", 0.118, 0.1676, 0.9088], ["O", 0.4088, 0.4108, 0.7332], ["Y", 0.068, 0.0514, 0.8254], ["O", 0.4875, 0.0748, 0.9052], ["O", 0.0224, 0.2425, 0.8297], ["O", 0.1834, 0.8671, 0.6285], ["O", 0.8327, 0.1701, 0.6298], ["O", 0.5982, 0.7895, 0.7915], ["Y", 0.975, 0.9996, 0.6952], ["Y", 0.9707, 0.93, 0.8979], ["Hf", 0.7208, 0.8959, 0.7575], ["O", 0.6839, 0.3587, 0.7296], ["O", 0.0156, 0.494, 0.9597], ["O", 0.5408, 0.7942, 0.7327], ["Y", 0.0589, 0.7046, 0.8698], ["O", 0.9062, 0.2441, 0.885], ["Hf", 0.7021, 0.5111, 0.876], ["O", 0.1398, 0.8803, 0.764], ["N", 0.2272, 0.6886, 0.7988], ["O", 0.5513, 0.3242, 0.8567], ["O", 0.6258, 0.5554, 0.6965], ["O", 0.1848, 0.9318, 0.8898], ["Y", 0.3685, 0.0233, 0.6572], ["Y", 0.3816, 0.1038, 0.8662], ["O", 0.7797, 0.1467, 0.9608], ["Y", 0.7719, 0.7625, 0.8191], ["Y", 0.0376, 0.7011, 0.7913], ["O", 0.0124, 0.8155, 0.8281], ["Y", 0.3986, 0.9088, 0.7217], ["O", 0.386, 0.026, 0.8255], ["Y", 0.052, 0.7019, 0.6568], ["O", 0.5259, 0.7269, 0.9123], ["N", 0.0971, 0.5431, 0.6324], ["O", 0.4933, 0.015, 0.9605], ["O", 0.7099, 0.0946, 0.831], ["Hf", 0.2565, 0.5783, 0.8282], ["O", 0.5555, 0.047, 0.6889], ["Y", 0.1431, 0.303, 0.8714], ["O", 0.5178, 0.7363, 0.6683], ["Y", 0.8915, 0.1909, 0.7908], ["O", 0.2858, 0.4512, 0.6766], ["N", 0.1428, 0.3182, 0.9583], ["O", 0.3401, 0.1693, 0.6265], ["Y", 0.8255, 0.6507, 0.7203], ["N", 0.8093, 0.9832, 0.9143], ["O", 0.2656, 0.6184, 0.7287], ["Hf", 0.4628, 0.6269, 0.8751], ["O", 0.9503, 0.5773, 0.7482], ["O", 0.9146, 0.7665, 0.6818], ["O", 0.0417, 0.3441, 0.7576], ["O", 0.119, 0.8277, 0.961], ["O", 0.3004, 0.4547, 0.9048], ["Y", 0.453, 0.6016, 0.7068], ["O", 0.1189, 0.1618, 0.6661], ["Y", 0.2888, 0.9156, 0.9301], ["Y", 0.2312, 0.5602, 0.9364], ["O", 0.4047, 0.1119, 0.7333], ["O", 0.8556, 0.3657, 0.8002], ["O", 0.1015, 0.1269, 0.73], ["O", 0.7188, 0.8458, 0.6277], ["O", 0.2509, 0.1919, 0.8515], ["Y", 0.2297, 0.3198, 0.7612], ["O", 0.7943, 0.6157, 0.9644], ["O", 0.3288, 0.4908, 0.7945], ["O", 0.4403, 0.9233, 0.7696], ["O", 0.2464, 0.8446, 0.6849], ["N", 0.4229, 0.7473, 0.8493], ["Y", 0.3835, 0.6878, 0.7698], ["O", 0.6204, 0.4219, 0.9145], ["N", 0.1952, 0.1427, 0.7866], ["O", 0.4219, 0.2382, 0.6787], ["O", 0.3543, 0.7311, 0.9622], ["Hf", 0.0376, 0.9851, 0.7604], ["Y", 0.3313, 0.5871, 0.6429], ["Y", 0.7237, 0.4153, 0.7766], ["O", 0.888, 0.949, 0.8571], ["Y", 0.4279, 0.3697, 0.8251], ["O", 0.8501, 0.6458, 0.6288], ["Y", 0.8809, 0.3439, 0.8451], ["Hf", 0.057, 0.4919, 0.732], ["Y", 0.759, 0.1994, 0.7128], ["Y", 0.5595, 0.2251, 0.9379], ["Hf", 0.3139, 0.3001, 0.653]]}, "definitions": "The barrier for holes is the channel's valence edge less the insulator's, and that for electrons is the insulator's conduction edge less the channel's. By our own rule, the glass's valence edge passes over one filled level for every 20 anions, which in oxides usually puts it 0.2 to 0.7 eV under the highest, and with nitrogen can put it further. Its conduction edge passes over up to as many empty levels that are spread over fewer than ten atoms.", "run_times": ["r²SCAN and HSE06 on the channel's crystal (4 atoms): 11 s on 16 vCPUs (Intel Xeon).", "melt, quench and vibrations of the glass with PET-MAD, 6 runs (98 atoms): 1,075 to 2,296 s each on 4 vCPUs (AMD EPYC, Intel Xeon).", "r²SCAN relaxation of the glass in the DFT code, 6 runs (98 atoms): 139 to 633 s each on 16 vCPUs (Intel Xeon).", "levels of the glass in the DFT code, once with HSE06 and twice with dielectric-dependent PBE0, 6 runs (98 atoms): 383 to 895 s each on 16 vCPUs (Intel Xeon).", "melt and quench of the insulator on the channel with PET-MAD, 10 runs (282 atoms): 648 to 1,760 s each on 16 vCPUs (AMD EPYC, Intel Xeon).", "r²SCAN relaxation of the stack in the DFT code, 10 runs (372 atoms): 588 to 2,062 s each on 16 vCPUs (Intel Xeon)."]}